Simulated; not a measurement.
{"formula": "SiC", "space_group": "P6_3mc", "property": "point defect", "of": {"defect": "Li on Si's site", "site": ["Si", "2a", 0, 0, 0]}, "method": {"name": "DD-RSH-CAM supercell at one k-point, with the atoms relaxed from where r²SCAN left them after a search in PBEsol, and corrected for its size, with r²SCAN's changes of energy in a larger supercell of 184 atoms", "program": "VASP 6.6.1, with our DFT code for the band gap and the permittivities, and pydefect 0.10.1 for the correction", "known_error": "This sort of defect wasn't checked systematically, but donors' levels deeper than 0.1 eV were 0.4 eV from measured ones on average, and anion vacancies' 0.2 eV; those tests had no larger supercell and no relaxation in the hybrid. This method failed a later check on impurities of many sorts, though it would have passed without the cases in Ge. It missed 6 of 24 measured levels, and we allowed at most a fifth. With each missed one put at a band edge, it was off by 19% of the gap on average, and a guess of mid-gap by 28%. That leaves out 82 more, which it hadn't settled or hadn't been run for. Of the 17 in hosts other than Ge it missed 3, and was off by 14%, against that guess's 25%."}, "notes": ["Each charge's spin was chosen at a k-point that splits degenerate levels, and in PBEsol unless another came close there, so a higher one may be the true one. Only the nearest neighbours are listed, so longer bonds may be left out. An element's sites are numbered in the order in which the structure lists them.", "The remaining notes are on the crystal's structure and ground state.", "A crystal with this formula and space group has been made, but this one began from another, predicted structure, and needn't have the same arrangement of atoms.", "The gap in r²SCAN is typically 20 to 30% too narrow, by our tests."], "caution": "Some of these results are doubtful; see the notes after them.", "values": {"host_band_gap_eV": 3.36, "stable_charges": [1, 0, -1, -2, -3], "transition_levels": [{"charges": "+1/0", "above_valence_band_eV": 0.46, "below_conduction_band_eV": 2.9}, {"charges": "0/-1", "above_valence_band_eV": 1.35, "below_conduction_band_eV": 2.01}, {"charges": "-1/-2", "above_valence_band_eV": 1.76, "below_conduction_band_eV": 1.6}, {"charges": "-2/-3", "above_valence_band_eV": 2.29, "below_conduction_band_eV": 1.07}], "capture_of_a_carrier": {"charge_before": -2, "captures": "hole", "zero_phonon_line_eV": 1.76, "relaxation_energy_eV": 0.35, "mean_phonon_energy_meV": 77, "huang_rhys_factor": 4.6, "classical_barrier_to_nonradiative_capture_eV": 1.39, "emission_peak_if_radiative_eV": 1.4, "emission_width_at_300_K_eV": 0.41}}, "structure": {"cell": {"a": 3.078, "c": 10.076}, "sites": [["Si", "2a", 0, 0, 0], ["Si", "2b", "1/3", "2/3", 0.2501], ["C", "2a", 0, 0, 0.1874], ["C", "2b", "1/3", "2/3", 0.4381]], "relaxed_in": "r²SCAN", "starting_structure": "a calculated one from the Alexandria database"}, "ground_state": {"method": "r²SCAN", "program": "our DFT code", "energy_above_hull_meV_per_atom": 0, "magnetic_order": "none"}, "notes_on_the_results": {"notes": ["Charges from +1 to −3 were calculated, in a supercell of 96 atoms whose images lie 10.1 Å apart. There, at one mean-value k-point, away from Γ, VASP relaxed 41 defect structures with PBEsol, and then, with r²SCAN, the best at each charge that the defect held. A relaxation stops, often at its first step in the second functional, once it is predicted to gain under 4 meV more in the first or 8 meV in the second, and that gain is counted. One that runs out of steps may have up to 50 meV left. The size correction (after Kumagai and Oba) uses a static permittivity of 9.8 to 10.4 by axis. Each of two sites of Si had its own search through the charges. The numbers here are for the site Si1, on which the defect costs least in r²SCAN, to within 0.05 eV, at a charge of 0.", "VASP then relaxed the perfect cell and six of the defect's structures in DD-RSH-CAM, on the same lattice. The perfect cell's atoms hardly moved. The valence-band top is the perfect cell's highest level, moved by r²SCAN's step from its k-point to the true top, and the gap of 3.4 eV is DD-RSH-CAM's by our DFT code. DD-RSH-CAM's share of exact exchange falls from 100% at short range to 15% at long range, which is the inverse of the crystal's electronic permittivity, and is half way between at 0.3 Å.", "The study in r²SCAN doesn't give +1 as a stable charge. In the hybrid, our test of the orbitals doesn't show the last carriers there to be the band's own. They may still lie largely on the host's atoms, so that charge is less sure.", "With r²SCAN, VASP also relaxed the states that are stable or nearly so in a larger supercell, of 184 atoms whose images lie 13.0 Å apart, and corrected them likewise. That changed their energies by −0.02 eV at +1, −0.02 eV at 0, −0.01 eV at −1, −0.06 eV at −2 and −0.13 eV at −3. DD-RSH-CAM wasn't run in that cell, and its energies at those charges are given the same changes.", "As the Fermi level rises through the gap, the defect's charge goes from +1 to 0, then −1, then −2, then −3. (+1/0) lies 0.46 eV above the valence-band top and 2.90 eV below the conduction-band bottom. (0/−1) lies 1.35 eV above the valence-band top and 2.01 eV below the conduction-band bottom. (−1/−2) lies 1.76 eV above the valence-band top and 1.60 eV below the conduction-band bottom. (−2/−3) lies 2.29 eV above the valence-band top and 1.07 eV below the conduction-band bottom.", "Counting from the valence-band top, the study from r²SCAN's energies, in HSE06's gap of 3.1 eV, has (0/−1) at 1.30 eV; (−1/−2) at 1.76 eV; (−2/−3) at 2.21 eV. That puts (0/−1) 1.85 eV, (−1/−2) 1.38 eV and (−2/−3) 0.93 eV below HSE06's conduction-band bottom.", "At a charge of −3, it has 4 C at 2.05 Å, where Si had 4 C at 1.88 Å. At a charge of −2, with one unpaired electron and 56% of the atoms' spin on one C, it has 4 C at 2.00 to 2.21 Å, where Si had 4 C at 1.88 Å. At a charge of −1, with two unpaired electrons and 54% of the atoms' spin on two C, it has 4 C at 1.97 to 2.14 Å, where Si had 4 C at 1.88 Å. At a charge of 0, with three unpaired electrons and 64% of the atoms' spin on four C, it has 4 C at 2.08 to 2.11 Å, where Si had 4 C at 1.88 Å. At a charge of +1, with two unpaired electrons and 66% of the atoms' spin on four C, it has 4 C at 2.09 to 2.17 Å, where Si had 4 C at 1.88 Å.", "The defect's own relaxation in DD-RSH-CAM gained 0.01 eV at +1, 0.00 eV at 0, 0.01 eV at −1, 0.07 eV at −2 and 0.01 eV at −3.", "At a charge of −2 the defect can capture a hole from the valence-band top, which frees 1.76 eV. The atoms then move, by 0.8 amu^½ Å in mass-weighted distance, and give 0.35 eV to phonons, so the emission peaks at 1.40 eV. Of that relaxation, 0.10 eV is the correction for the cell's size, mostly for the ions' polarisation beyond it. The motion and its forces are only those within the cell. By the forces that set off that motion, the phonons' mean energy is 77 meV, and so the Huang–Rhys factor is 4.6. That makes the band 0.39 eV wide at half its height in the cold, and 0.41 eV at 300 K. The two states' parabolas cross 1.4 eV up, which is the classical barrier to capture without light. Any error in DD-RSH-CAM's gap passes into these energies. Stiff modes rule the phonons' mean energy, so the Huang–Rhys factor is a lower bound. This hybrid's light wasn't checked against measurement.", "The levels on the other site are only for information, and are from r²SCAN's energies in the first supercell, counted from HSE06's valence-band top. On Si2 it costs as much in mid-gap, and has (0/−1) at 1.31 eV; (−1/−2) at 1.81 eV; (−2/−3) at 2.36 eV, though not all of that is settled.", "The functionals r²SCAN, HSE06 and DD-RSH-CAM agree that this defect can turn negative (an acceptor level), but not on whether it can also turn positive (a donor level): in r²SCAN it is stable at a charge of 0, −1, −2 and −3; in HSE06 and DD-RSH-CAM at +1, 0, −1, −2 and −3. A level counts here however deep it is, and needn't dope the crystal. Further charges may be stable in r²SCAN. Of the levels that can be compared, (−1/−2) differs most: r²SCAN, HSE06 and DD-RSH-CAM put it 56%, 50% and 52% of the way up their gaps, and differ by 6% of the gap. These results aren't independent: each hybrid starts from r²SCAN's structures and spins and tries no other charge, and r²SCAN takes HSE06's band edges.", "Across a series of dopants on Si's site in this crystal, r²SCAN, HSE06 and DD-RSH-CAM agree on the trend of the levels that all three give as values. Among 8 dopants, 39 pairs of those levels have the same charges and lie at least 5% of the gap apart in some functional, and all three put 39 of these pairs in the same order. That leaves out any level that one of them doesn't settle, on which they may agree less. On whether a dopant can turn positive, negative, both or neither anywhere in the gap, they agree for 6 of the 8 whose stable charges all three give."]}, "run_times": {"this_property": ["Our DFT code, r²SCAN DFPT permittivity and Born charges with their ground state (8 atoms, 192 k-points, further k-points of its own for the field's response): 10 s on 4 vCPUs (AMD EPYC).", "Our DFT code, RPA@r²SCAN dielectric matrix at one q-point with its ground state (8 atoms, 9 k-points, 742 empty bands, 150 eV screening cutoff): 9 s on 4 vCPUs (AMD EPYC).", "Our DFT code, DD-RSH-CAM single point (8 atoms, 192 k-points): 10 s on 16 vCPUs (AMD EPYC).", "Our DFT code, DD-RSH-CAM's screened stand-in single point with band energies (8 atoms, 192 k-points, bands at 2 k-points): 21 s on 16 vCPUs (AMD EPYC).", "Our DFT code, r²SCAN single point (8 atoms, 192 k-points): 10 s on 4 vCPUs (Intel Xeon).", "Our DFT code, HSE06 single point with band energies (8 atoms, 192 k-points, bands at 2 k-points): 10 s on 16 vCPUs (Intel Xeon).", "Our DFT code, r²SCAN single point with band energies (8 atoms, 300 k-points, bands at 4 k-points): 7 s on 4 vCPUs (Intel Xeon).", "Our DFT code, r²SCAN DFPT Γ-point phonons, permittivity and Born charges with their ground state (8 atoms, 192 k-points, further k-points of its own for the field's response): 13 s on 16 vCPUs (Intel Xeon).", "pydefect, finite-size charge corrections, 67 runs: 1 to 7 s each on 4 vCPUs, summing to 2.9 min.", "Its runs, timed or not, include those on the perfect crystal, and the semilocal search for the defect's structures."]}}